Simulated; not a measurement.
{"formula": "MgTaN2", "space_group": "I4_1/amd", "property": "relaxed structure and formation energy", "method": {"name": "r²SCAN", "program": "dft", "known_error": "On compounds other than oxides and halides in our tests, it missed measured formation enthalpies by 0.06 eV per atom and volumes by 1.6% on average. Its competing phases and elements may have used any of our builds. Put on one zero, their energies agreed within 0.13 meV per atom in nine of ten, but about one magnetic run in fifty ended in another state."}, "notes": ["A learned potential took the relaxation's first steps, and DFT finished it. No distortion of lower symmetry was looked for, except any that an order of spins or orbitals brings, so the crystal may be unstable against one.", "The values with spin–orbit coupling rest on a further run, with no atom moved. All the others leave it out.", "The hull is built from a list of measured and predicted phases of these elements, in the same method. Most of those were relaxed by a learned potential and then loosely by DFT, which in a few left the potential's cell as it was.", "In our tests the cohesive energies of 22 transition metals missed by 0.4 eV per atom on average, and a compound carries its elements' errors in proportion.", "The states at the Fermi level are averaged over about 0.1 eV.", "The formation energy is relative to hcp Mg, bcc Ta and N₂ molecules.", "The relaxed crystal is itself among the listed phases, one from the Materials Project."], "caution": "Some of these results are doubtful; see the notes after them.", "structure": {"origin_choice": 2, "cell": {"a": 4.287, "c": 8.845}, "sites": [["Mg", "4a", 0, 0.75, 0.125], ["Ta", "4b", 0, 0.25, 0.375], ["N", "8e", 0, 0.25, 0.1236]], "relaxed_in": "r²SCAN", "before_relaxation": {"source": "a calculated one from the Materials Project", "space_group": "I4_1/amd", "origin_choice": 2, "cell": {"a": 4.319, "c": 8.889}, "sites": [["Mg", "4a", 0, 0.75, 0.125], ["Ta", "4b", 0, 0.25, 0.375], ["N", "8e", 0, 0.25, 0.123]]}}, "values": {"formation_energy_eV_per_atom": -1.292, "energy_above_hull_meV_per_atom": 72, "cohesive_energy_eV_per_atom": 6.1, "band_gap_eV": 0.0, "states_at_fermi_level_per_eV_per_atom": 0.2, "unenhanced_sommerfeld_coefficient_mJ_per_K2_per_mol_of_atoms": 0.48, "density_g_per_cm3": 9.53, "volume_Å3_per_atom": 10.16, "magnetic_order": "none", "formation_energy_with_spin_orbit_eV_per_atom": -1.287, "band_gap_with_spin_orbit_eV": 0.0, "states_at_fermi_level_with_spin_orbit_per_eV_per_atom": 0.2, "dimensions_of_bonding": 3, "is_polar": false, "nearest_neighbours_Å": {"Mg–N": 2.14, "Ta–N": 2.14}, "neighbours": {"Mg": "6 N (4 at 2.14 and 2 at 2.20 Å) [MgN₆ octahedron]", "Ta": "6 N (4 at 2.14 and 2 at 2.22 Å), 8 Mg (4 at 3.03 and 4 at 3.08 Å) and 4 Ta at 3.08 Å [TaN₆ octahedron]", "N": "3 Mg (2 at 2.14 and 1 at 2.20 Å) and 3 Ta (2 at 2.14 and 1 at 2.22 Å)"}, "shortest_distances_of_other_pairs_Å": {"Mg–Mg": 3.08}, "lowest_mixture_of_other_formulas": [{"formula": "Mg2TaN3", "space_group": "C2/m", "share_of_atoms": 0.5, "formation_energy_eV_per_atom": -1.323, "structure_is_by_analogy": true}, {"formula": "MgTa2N3", "space_group": "P6_3/mcm", "share_of_atoms": 0.5, "formation_energy_eV_per_atom": -1.404, "structure_is_from": "the Materials Project"}], "energy_above_that_mixture_meV_per_atom": 72}, "notes_on_the_results": {"notes": ["Through its 6 N, Mg shares edges with 4 Mg and 8 Ta, and corners with 4 Mg (Mg–N–Mg 179°) and 2 Ta. Through its 6 N, Ta shares edges with 8 Mg and 4 Ta, and corners with 2 Mg and 4 Ta (Ta–N–Ta 179°).", "Learned potentials relaxed some other structures of this formula and put them higher, and DFT didn't calculate them, so one may still be lower. The nearest is in space group P4/mmm, and is estimated to lie about 35 meV per atom higher.", "No lower state came from starting with parallel spins."]}, "run_times": {"relaxation_and_ground_state": ["The learned potential PET-MAD, first guess at the structure, which DFT may not use (8 atoms): 19 s on 4 vCPUs (AMD EPYC).", "r²SCAN single point, 5 runs (8 atoms): from 2 s (128 k-points, spin-polarised) to 11 s (400 k-points, light settings) on 4 vCPUs, summing to 34 s.", "r²SCAN relaxation, 2 runs (8 atoms, 4 steps): 8 s (432 k-points) and 20 s (1,024 k-points) on 4 vCPUs (Intel Xeon).", "r²SCAN single point with band energies (8 atoms, 600 k-points, bands at 307 k-points): 16 s on 4 vCPUs (Intel Xeon 6975P-C).", "r²SCAN single point with density of states (8 atoms, 245 k-points, 1,960-point k-mesh for the density of states): 7 s on 4 vCPUs (Intel Xeon Platinum 8488C).", "r²SCAN+SOC single point with density of states (8 atoms, 245 k-points, 1,960-point k-mesh for the density of states): 7 s on 16 vCPUs (AMD EPYC).", "Together these used 8.8 vCPU-minutes."]}}